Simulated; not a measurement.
{"formula": "Cu2ZnSnTe2Se2", "space_group": "C2", "property": "surface energy and work function", "of": {"face": "(0 0 1)", "terminations": ["Cu, with Se at 0.50 Å beneath it as cut", "Te, with Zn at 0.54 Å beneath it as cut"]}, "method": {"name": "r²SCAN+rVV10 on a slab", "program": "dft", "known_error": "In our r²SCAN tests, work functions were 0.2 eV too low on average and up to 0.7 (37 faces of 16 crystals), and five elements' mean surface energies within 21% of measurement; compounds' are untested."}, "notes": ["The surface stress is rough: in our test on one face of a metal, it went from 0.8 to 1.9 N/m with the mesh and the thickness.", "The cut breaks 5.2 Cu–Te (2.55 to 2.56 Å), 2.6 Sn–Te (2.78 Å) and 2.6 Zn–Se (2.47 Å) bonds per nm², for the two new faces together.", "The slab's two sides differ, so its energy and stress are their means, and any pair of numbers is in the order of the terminations.", "The slab is bare and stoichiometric. A learned potential (PET-OMat) chose its cut and starting positions, from which r²SCAN+rVV10 relaxed it, with its middle held. A reconstruction may have been missed, and no other thickness was tried.", "The values leave out spin–orbit coupling.", "The remaining notes are on the crystal's structure and ground state.", "r²SCAN+rVV10 puts Cu's and Ag's filled d levels too high, so such a compound's gap is typically 0.6 to 1.1 eV too narrow, and can close."], "caution": "Some of these results are doubtful; see the notes after them.", "structure": {"cell": {"a": 13.128, "b": 5.882, "c": 5.869, "beta": 116.36}, "sites": [["Cu", "4c", 0.25, 0, 0.2766], ["Zn", "2a", 0, 0.5186, 0], ["Sn", "2b", 0, 0.9775, 0.5], ["Te", "4c", 0.1383, 0.2591, 0.8968], ["Se", "4c", 0.1333, 0.7389, 0.3715]], "relaxed_in": "r²SCAN+rVV10", "starting_structure": "a calculated one from the Open Quantum Materials Database", "slab": {"atoms": 24, "thickness_A": 15.8, "surface_cell": {"a": 5.88, "b": 7.19, "gamma": 114.1}}}, "values": {"mean_surface_energy_J_per_m2": 0.69, "work_function_eV": [5.23, 5.39], "mean_tensile_surface_stress_averaged_over_directions_N_per_m": 0.8, "outer_atoms_move_out_from_slab_middle_A": [{"Cu": -1.18}, {"Te": 0.11}]}, "ground_state": {"method": "r²SCAN+rVV10", "program": "dft", "energy_above_hull_meV_per_atom": 36, "magnetic_order": "none"}, "notes_on_the_results": {"notes": ["Relaxing moves Cu atoms by up to 1.4 Å, so the values are of a face that has rearranged, and may no longer end as it was cut.", "Another cut of this face gives 0.58 J/m², as the mean of its two sides.", "Another cut of this face gives 0.59 J/m²."]}, "run_times": {"this_property": ["The learned potential PET-OMat, first guess at the structure, which DFT may not use (8 atoms): 7 s on 4 vCPUs (AMD EPYC).", "The learned potential PET-OMat, screening and relaxations of candidate slabs, 3 runs (at most 112 atoms): from 66 s (1 face) to 6.3 min (15 faces) on 16 vCPUs (AMD EPYC), summing to 8.7 min.", "r²SCAN+rVV10 relaxation in a fixed cell, 7 runs (cell with vacuum): from 47 s (24 atoms, 49 k-points, 4 steps) to 7.3 min (48 atoms, 24 k-points, 13 steps) on 16 vCPUs (AMD EPYC), summing to 25 min.", "r²SCAN+rVV10 single point, 13 runs: from 44 s (8 atoms, 1,040 k-points) to 2.5 min (48 atoms, 40 k-points, cell with vacuum) on 16 vCPUs (AMD EPYC), summing to 20 min.", "r²SCAN+rVV10 single point with band energies, 5 runs (cell with vacuum): from 86 s (24 atoms, 100 k-points, bands at 28 k-points) to 3.7 min (48 atoms, 50 k-points, bands at 18 k-points) on 16 vCPUs (AMD EPYC), summing to 14 min.", "Together these used 18 vCPU-hours.", "These runs were for 7 cuts of its faces together."]}}